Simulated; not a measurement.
{"material": "amorphous SiO₂/largely crystalline HfO₂ with an oxide layer of Ce, at 10.9×10¹⁴ cations/cm²", "family": "thinner and thicker dipole layers between amorphous silica and largely crystalline hafnia", "design": {"dopant": "Ce", "codopant": null, "share": 50, "cations": 12}, "added_cations_1e14_per_cm2": {"Ce": 10.88}, "method": "Learned potentials made this structure. NEP89 quenched the two films, and PET-MAD relaxed them, and then, with every mass set to 25 u, melted the middle of the stack at 5000 K, held it at 3200 K for 4.5 ps, cooled it to 1400 K in 9 ps and then to 100 K, and relaxed it. r²SCAN at 500 eV (PAW, Γ point, dipole correction) then relaxed it for up to 12 steps, towards 0.12 eV/Å. Atoms tagged 0 stayed where the potentials put them, and those tagged 2 moved as one body. The undoped stacks' and crystalline oxides' values were calculated beforehand in the DFT code, with the same PAW files. A threshold shift is the vacuum step of a blank, which is the same stack with a layer of HfO₂, less this stack's. The blank's layer has as many cations as this one. What HSE06 adds to the blank is taken from a blank with eight. No cell was tested for whether bonds still join the silica to the hafnia.", "check_against_measurements": "At this dose the method failed its check. With La, Al and Y, mean shifts from the blank were 0.37 V off, where predicting no shift gives 0.29, though the three came out in the measured order. From the stack with no layer, which wasn't the check's zero, they were 0.20 V off. The measured values were interpolated or scaled from other doses, and the other elements and quantities are unchecked at this one. No measured shift was compared for Ce.", "limits": "There is no silicon channel, gate metal or fixed charge, and the layer was put at the interface by hand. The potentials have no explicit long-range electrostatics. PET-MAD's energies favour large dipoles more than r²SCAN's do, so it probably exaggerates differences between layers. The slab's free faces can set its gap. The melt's height is fixed by an assumed volume for each oxide, which the added thickness mostly repeats.", "note": "This is one small glass. Its step scatters from glass to glass by 0.6 to 1.2 V, depending on the layer, so only the mean of many is a prediction. A state's shares are as the DFT code divides it among the atoms, and another division would give other shares.", "zero_of_the_shifts": "The blank only adds HfO₂ to HfO₂, which should shift nothing, yet its vacuum step lies 0.41 ± 0.05 V from that of the stack with no layer, for an unknown cause. So the zero of these shifts is unsure by about that much, and those from the blank were mostly more negative than the measured ones.", "threshold_shift_of_all_cells_V": {"mean": -0.742, "standard_error": 0.063, "cells": 125, "mean_from_the_stack_with_no_layer": -0.341}, "r2SCAN": {"vacuum_step_hafnia_less_silica_eV": -0.918, "slab_gap_eV": 1.346, "highest_filled_state_shares": {"O": 0.89, "Si": 0.0, "Hf": 0.02, "Ce": 0.09}, "lowest_empty_state_shares": {"O": 0.05, "Si": 0.0, "Hf": 0.0, "Ce": 0.95}, "threshold_shift_V": -1.127, "largest_force_left_eV_per_angstrom": 0.087, "dopants": {"Ce": {"effective_coordination_number": 4.91, "oxygen_bond_angstrom": 2.226, "share_of_its_oxygens_on_Si": 0.5, "share_of_its_oxygens_on_Hf": 0.41}}, "Si_O_Si_bridges": 37, "oxygens_on_one_Si": 23, "O_O_bonds": 0}, "structure_from_the_learned_potentials": {"cell_angstrom": [10.5, 10.5, 31.0], "elements": "O O O O Si O O Si O O O Si O O Si O O Si O O O O O O O O O O Si O Si O Si O O Si O Si O O O O Si O Si O O Si O O Si Si Si O O Si O O O O O Si Si O Si Si O Si Si Si O O O O O O O O O O Hf Hf Hf Hf Hf O Hf O O Hf Hf O O O O O O O O Hf O O O Hf Hf O Hf O O Hf Hf O Hf O O Hf O O O O O O Hf O O Hf Hf Hf O O Hf Hf Hf O Hf O O O O O O O O O O Ce O O O O Ce O O Ce O O Ce Ce Ce O O Ce O Ce O Ce O O O Ce O O Ce Ce O O O O O O", "tags": "010000101011000010001100101101100111011101101010101010001111111000110110212121212221211122121222221122121221111222212111122112112111222211111221111111111111111111111111111111111111", "positions_angstrom": [[1.927, 1.31, 7.727], [4.253, 9.616, 12.38], [3.949, 4.829, 5.956], [0.362, 1.265, 5.606], [1.901, 1.433, 6.094], [4.692, 8.739, 5.472], [9.789, 7.023, 12.683], [2.369, 4.428, 6.086], [3.989, 3.907, 12.792], [0.579, 6.617, 7.529], [10.181, 8.392, 10.061], [5.887, 7.641, 19.415], [9.398, 4.539, 7.307], [5.057, 4.369, 8.156], [8.849, 8.543, 6.151], [2.846, 0.21, 5.579], [3.908, 5.536, 10.142], [0.757, 1.27, 8.843], [10.086, 7.746, 5.43], [2.122, 8.178, 5.95], [9.497, 0.132, 11.439], [8.966, 10.215, 14.701], [7.41, 8.107, 5.518], [7.438, 3.297, 8.532], [3.615, 3.028, 10.232], [5.612, 6.641, 6.765], [4.927, 7.841, 9.476], [2.823, 7.566, 11.105], [5.364, 5.053, 6.725], [2.589, 6.297, 17.532], [7.452, 3.24, 10.122], [6.166, 9.104, 7.59], [8.04, 3.655, 7.055], [5.307, 6.895, 11.941], [0.19, 5.258, 9.64], [8.683, 8.299, 9.321], [9.86, 1.13, 8.039], [3.569, 2.601, 11.817], [8.49, 3.892, 11.132], [1.102, 0.004, 9.814], [2.357, 2.89, 5.532], [8.045, 9.788, 9.487], [3.215, 4.943, 13.917], [6.804, 4.389, 6.244], [8.09, 8.921, 15.223], [1.598, 4.3, 7.541], [7.641, 9.177, 16.772], [5.981, 8.136, 6.282], [7.506, 1.66, 10.449], [1.528, 5.65, 5.331], [5.188, 0.032, 11.473], [9.491, 1.085, 6.451], [4.635, 4.188, 9.702], [8.904, 10.156, 6.0], [3.611, 9.394, 7.778], [0.962, 7.053, 6.012], [10.153, 5.611, 16.725], [0.835, 0.732, 16.755], [7.883, 7.253, 10.226], [0.523, 2.49, 9.871], [6.01, 3.9, 10.566], [7.969, 0.186, 10.807], [4.279, 7.014, 10.701], [8.875, 8.168, 7.725], [4.966, 9.235, 8.668], [0.256, 5.11, 8.045], [7.633, 5.426, 13.513], [8.992, 1.362, 14.638], [3.306, 9.262, 6.178], [0.295, 9.671, 10.935], [5.026, 10.394, 9.831], [8.444, 2.309, 6.231], [2.602, 6.612, 25.607], [3.678, 8.729, 15.828], [2.598, 1.363, 25.61], [0.572, 0.983, 19.398], [6.1, 9.052, 25.666], [6.329, 7.811, 21.206], [4.347, 1.403, 23.656], [2.694, 10.475, 21.94], [9.601, 5.241, 24.136], [4.35, 2.656, 25.24], [0.851, 7.905, 25.237], [7.805, 6.16, 21.285], [7.849, 7.905, 25.237], [7.428, 5.455, 17.103], [2.967, 9.338, 20.148], [1.233, 5.278, 20.14], [7.849, 1.405, 23.655], [0.85, 2.655, 25.238], [7.702, 9.436, 21.429], [2.601, 9.053, 25.669], [10.489, 1.874, 14.179], [0.852, 4.126, 23.849], [0.846, 1.404, 23.654], [2.601, 3.804, 25.667], [9.599, 6.609, 25.608], [7.848, 6.655, 23.653], [7.901, 4.417, 20.335], [1.5, 9.237, 16.462], [6.098, 6.612, 25.608], [9.6, 3.801, 25.661], [7.519, 7.167, 19.28], [2.603, 10.491, 24.141], [0.698, 0.761, 21.368], [6.1, 1.363, 25.61], [6.1, 5.242, 24.137], [1.637, 3.368, 17.98], [9.809, 5.411, 21.99], [4.186, 1.591, 21.491], [0.964, 4.012, 21.61], [7.85, 9.378, 23.85], [6.1, 10.492, 24.14], [9.601, 9.049, 25.661], [6.101, 3.803, 25.664], [2.158, 1.493, 18.222], [4.348, 6.653, 23.651], [8.282, 2.224, 18.803], [6.073, 5.383, 22.084], [10.093, 2.576, 21.378], [8.915, 7.503, 15.411], [4.35, 4.126, 23.85], [4.35, 7.904, 25.238], [5.665, 2.712, 20.962], [2.285, 2.466, 21.45], [7.851, 2.656, 25.238], [8.713, 7.015, 17.519], [4.265, 6.245, 21.536], [4.35, 9.376, 23.851], [2.78, 7.538, 21.028], [1.085, 5.27, 18.126], [0.409, 7.234, 20.868], [9.602, 10.491, 24.138], [0.854, 9.378, 23.851], [2.601, 5.241, 24.137], [7.85, 4.128, 23.849], [6.128, 0.15, 21.994], [6.968, 8.574, 14.12], [2.546, 9.586, 18.178], [3.589, 0.917, 19.662], [10.164, 6.773, 19.046], [9.601, 1.359, 25.61], [0.849, 6.652, 23.653], [5.666, 7.734, 17.701], [0.889, 9.169, 20.586], [7.407, 7.247, 12.452], [8.165, 2.048, 13.405], [4.876, 1.582, 11.979], [10.209, 8.873, 17.378], [4.938, 6.29, 19.641], [0.862, 6.504, 11.263], [9.43, 0.035, 22.047], [8.052, 10.206, 19.694], [4.971, 9.958, 17.201], [3.378, 1.267, 16.559], [2.773, 5.061, 22.102], [4.671, 5.948, 16.974], [7.79, 2.46, 20.943], [9.148, 0.308, 17.922], [2.212, 4.038, 14.817], [8.616, 1.856, 16.137], [10.473, 6.072, 14.551], [4.395, 5.662, 14.738], [2.9, 8.463, 13.573], [4.926, 9.023, 19.578], [6.998, 3.283, 17.267], [6.772, 10.115, 11.76], [2.295, 6.122, 13.222], [6.107, 1.005, 17.46], [10.33, 2.768, 11.894], [0.346, 4.59, 12.559], [1.212, 7.686, 15.088], [6.562, 3.647, 13.299], [2.052, 1.786, 14.912], [1.934, 10.176, 14.592], [6.206, 3.195, 15.137], [9.074, 7.842, 21.455], [2.195, 2.042, 12.408], [5.045, 4.031, 17.589], [1.088, 9.042, 12.148]]}, "structure_after_r2SCAN": {"cell_angstrom": [10.5, 10.5, 31.0], "elements": "O O O O Si O O Si O O O Si O O Si O O Si O O O O O O O O O O Si O Si O Si O O Si O Si O O O O Si O Si O O Si O O Si Si Si O O Si O O O O O Si Si O Si Si O Si Si Si O O O O O O O O O O Hf Hf Hf Hf Hf O Hf O O Hf Hf O O O O O O O O Hf O O O Hf Hf O Hf O O Hf Hf O Hf O O Hf O O O O O O Hf O O Hf Hf Hf O O Hf Hf Hf O Hf O O O O O O O O O O Ce O O O O Ce O O Ce O O Ce Ce Ce O O Ce O Ce O Ce O O O Ce O O Ce Ce O O O O O O", "tags": "010000101011000010001100101101100111011101101010101010001111111000110110212121212221211122121222221122121221111222212111122112112111222211111221111111111111111111111111111111111111", "positions_angstrom": [[1.927, 1.31, 7.727], [4.274, 9.6, 12.282], [3.949, 4.829, 5.956], [0.362, 1.265, 5.606], [1.901, 1.433, 6.094], [4.692, 8.739, 5.472], [9.714, 7.024, 12.571], [2.369, 4.428, 6.086], [3.9, 3.852, 12.697], [0.579, 6.617, 7.529], [10.141, 8.419, 10.034], [5.901, 7.575, 19.184], [9.398, 4.539, 7.307], [5.057, 4.369, 8.156], [8.849, 8.543, 6.151], [2.846, 0.21, 5.579], [3.878, 5.526, 10.117], [0.757, 1.27, 8.843], [10.086, 7.746, 5.43], [2.122, 8.178, 5.95], [9.504, 0.134, 11.438], [8.938, 10.216, 14.551], [7.41, 8.107, 5.518], [7.438, 3.297, 8.532], [3.555, 3.01, 10.14], [5.612, 6.641, 6.765], [4.948, 7.845, 9.478], [2.8, 7.587, 10.999], [5.364, 5.053, 6.725], [2.603, 6.211, 17.298], [7.438, 3.312, 10.117], [6.166, 9.104, 7.59], [8.04, 3.655, 7.055], [5.253, 6.859, 11.932], [0.177, 5.246, 9.634], [8.644, 8.349, 9.298], [9.86, 1.13, 8.039], [3.495, 2.563, 11.713], [8.448, 4.063, 11.085], [1.108, 0.014, 9.823], [2.357, 2.89, 5.532], [8.035, 9.848, 9.47], [3.166, 4.909, 13.808], [6.804, 4.389, 6.244], [8.065, 8.921, 15.086], [1.598, 4.3, 7.541], [7.601, 9.207, 16.611], [5.981, 8.136, 6.282], [7.639, 1.753, 10.5], [1.528, 5.65, 5.331], [5.193, 0.051, 11.416], [9.491, 1.085, 6.451], [4.596, 4.175, 9.674], [8.904, 10.156, 6.0], [3.611, 9.394, 7.778], [0.962, 7.053, 6.012], [10.108, 5.496, 16.517], [0.856, 0.717, 16.577], [7.826, 7.297, 10.17], [0.501, 2.503, 9.846], [5.955, 3.874, 10.56], [7.985, 0.236, 10.8], [4.26, 7.003, 10.667], [8.875, 8.168, 7.725], [4.966, 9.235, 8.668], [0.256, 5.11, 8.045], [7.595, 5.394, 13.499], [8.944, 1.366, 14.512], [3.306, 9.262, 6.178], [0.285, 9.672, 10.923], [5.052, 10.432, 9.779], [8.444, 2.309, 6.231], [2.63, 6.54, 25.33], [3.652, 8.721, 15.549], [2.626, 1.291, 25.333], [0.626, 0.9, 19.188], [6.128, 8.98, 25.389], [6.309, 7.721, 20.959], [4.375, 1.33, 23.379], [2.728, 10.399, 21.673], [9.629, 5.169, 23.859], [4.378, 2.584, 24.963], [0.879, 7.832, 24.961], [7.831, 6.064, 21.025], [7.877, 7.833, 24.96], [7.365, 5.376, 16.935], [2.956, 9.247, 19.928], [1.256, 5.22, 19.895], [7.877, 1.333, 23.378], [0.878, 2.582, 24.962], [7.717, 9.334, 21.179], [2.629, 8.981, 25.392], [10.424, 1.901, 14.03], [0.88, 4.054, 23.573], [0.874, 1.332, 23.377], [2.629, 3.732, 25.39], [9.627, 6.537, 25.331], [7.875, 6.583, 23.376], [7.94, 4.338, 20.058], [1.496, 9.227, 16.26], [6.126, 6.54, 25.331], [9.628, 3.728, 25.384], [7.52, 7.06, 19.065], [2.631, 10.419, 23.864], [0.724, 0.686, 21.141], [6.128, 1.291, 25.333], [6.128, 5.169, 23.86], [1.658, 3.309, 17.774], [9.82, 5.314, 21.723], [4.247, 1.504, 21.215], [1.016, 3.933, 21.347], [7.878, 9.306, 23.573], [6.128, 10.42, 23.863], [9.629, 8.977, 25.384], [6.129, 3.731, 25.388], [2.208, 1.449, 18.037], [4.376, 6.581, 23.374], [8.322, 2.045, 18.739], [6.103, 5.277, 21.806], [10.134, 2.499, 21.148], [8.866, 7.484, 15.259], [4.378, 4.054, 23.574], [4.378, 7.831, 24.961], [5.705, 2.648, 20.705], [2.324, 2.382, 21.139], [7.879, 2.584, 24.962], [8.671, 6.898, 17.325], [4.302, 6.159, 21.273], [4.378, 9.304, 23.574], [2.813, 7.443, 20.766], [1.099, 5.205, 17.896], [0.42, 7.154, 20.628], [9.63, 10.419, 23.861], [0.882, 9.305, 23.574], [2.629, 5.169, 23.861], [7.878, 4.056, 23.572], [6.145, 0.092, 21.716], [6.927, 8.589, 13.993], [2.565, 9.506, 17.956], [3.673, 0.814, 19.39], [10.167, 6.702, 18.799], [9.628, 1.287, 25.334], [0.877, 6.58, 23.376], [5.702, 7.68, 17.468], [0.907, 9.08, 20.354], [7.396, 7.194, 12.384], [8.073, 2.07, 13.322], [4.824, 1.588, 11.906], [10.214, 8.852, 17.156], [4.954, 6.218, 19.366], [0.839, 6.552, 11.183], [9.426, -0.023, 21.758], [8.0, 9.963, 19.407], [5.003, 9.902, 17.079], [3.401, 1.18, 16.369], [2.812, 4.973, 21.828], [4.731, 5.806, 16.852], [7.84, 2.416, 20.862], [9.176, 0.236, 17.752], [2.126, 4.06, 14.715], [8.613, 1.842, 16.022], [10.455, 6.02, 14.418], [4.427, 5.53, 14.586], [2.955, 8.414, 13.492], [4.93, 8.949, 19.334], [6.982, 3.137, 17.25], [6.775, 10.193, 11.736], [2.302, 6.106, 13.095], [6.134, 1.013, 17.314], [10.211, 2.816, 11.818], [0.306, 4.628, 12.503], [1.189, 7.652, 14.944], [6.433, 3.667, 13.313], [2.014, 1.752, 14.763], [1.897, 10.18, 14.411], [6.115, 3.106, 15.115], [9.093, 7.753, 21.205], [2.115, 2.01, 12.286], [5.035, 3.924, 17.577], [1.057, 8.97, 12.104]]}, "run_times": ["melt and quench of 2 cells with the learned potential PET-MAD, 64 runs (180 atoms): 2,544 to 5,465 s each on 4 vCPUs (AMD EPYC, Intel Xeon).", "r²SCAN relaxation, 127 runs (180 atoms): 558 to 12,392 s each on 16 vCPUs (AMD EPYC, Intel Xeon).", "HSE06 single point, 4 runs (180 atoms): 775 to 987 s each on 16 vCPUs (AMD EPYC, Intel Xeon)."]}